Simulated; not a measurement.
{"formula": "Er", "space_group": "P6_3/mmc", "property": "the elastic constants, and the bulk, shear and Young's moduli", "method": {"name": "small strains, starting from the crystal as relaxed in r²SCAN+rVV10", "program": "our DFT code", "run_in": "r²SCAN+rVV10", "as_run": ["Our DFT code strained the relaxed crystal, in r²SCAN+rVV10."], "in_general": "The cell is strained slightly along each independent direction, its atoms are relaxed, and the elastic constants are read from the stresses, in the ground state's own method and magnetic order. The moduli are Hill's means for a dense polycrystal at 0 K. They say how a perfect crystal gives at first, and nothing of when it yields or breaks. Our DFT code, VASP or ABINIT gives the forces and stresses, and our own scripts fit the constants to them. Outside our DFT code they also relax the atoms, and they correct VASP's stress for its cutoff.", "caveats": ["Our PAW files hold the 4f electrons of Er in the core, as those of a trivalent ion, so its 4f moments and levels are left out unless a method treats that shell by name."]}, "notes": ["Our DFT code strained the relaxed crystal, in r²SCAN+rVV10."], "structure": {"cell": {"a": 3.531, "c": 5.65}, "sites": [["Er", "2c", "1/3", "2/3", 0.25]], "relaxed_in": "r²SCAN+rVV10", "starting_structure": "a measured one from the Crystallography Open Database"}, "values": {"bulk_modulus_in_GPa": 45, "shear_modulus_in_GPa": 33, "Young's_modulus_in_GPa": 79}, "notes_on_the_results": {"notes": ["Elastic constants in GPa (atoms relaxed under strains of about 2%, x along a and y in the plane of a and b): C₁₁ = 92.4, C₁₂ = 31.7, C₁₃ = 17.6, C₃₃ = 91.7, C₄₄ = 31.9.", "A polycrystal, by Hill's mean: bulk modulus 45.5 GPa, shear modulus 32.6 GPa, Young's modulus 79.0 GPa, Poisson's ratio 0.21."]}, "run_times": {"this_calculation": ["Our DFT code, r²SCAN+rVV10 relaxation in a fixed cell for the elastic constants, 5 runs (2 atoms, 7,935 k-points, spin-polarised): from 9 s (1 step) to 93 s (3 steps) on 16 vCPUs (AMD EPYC), summing to 3.3 min."]}}